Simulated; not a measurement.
{"material": "C2/m NbAs₂(20-1) on P6₃/mmc Ru(10-10)", "family": "joints between two conductors", "design": {"substrate": "Ru", "film": "NbAs2", "fit": 1}, "method": "One abrupt interface between two stoichiometric slabs in vacuum, at 0 K, with the film strained to the substrate. Indices are on the axes of each space group's standard setting. Each crystal was relaxed beforehand in r²SCAN+rVV10 in VASP. The learned potential PET-MAD ranked its faces and endings, and with D3 chose the arrangement, and but for magnetic metals and some other magnets set the film's thinning and inner displacements and each slab's far face, which DFT holds as they are. r²SCAN+rVV10 in our DFT code (PAW, 480 eV, dipole correction) relaxed up to 6 Å on each side of the interface, and the same atoms of each slab alone, for up to three pairs of endings. The values are those of the pair with the highest work of separation less the cost of its two cuts, which is the potential's less what the bare slabs gain in DFT.", "check_against_measurements": {"summary": "The works were compared with published values for 30 pairs. The 6 pairs of solid elements, whose values rest on estimated surface energies, were 0.27 J/m² off (root mean square), but the 24 of a metal on a carbide, nitride or boride, mostly measured as liquid drops and then raised by 28% (the median by which the solid metals' calculated surface energies exceed their liquids' measured surface tensions), were 1.3 J/m² too high on average, and their differences hardly beat predicting none (1.15 against 1.26 J/m²). The work functions of 41 faces, nearly all of elements, were 0.31 eV off, and 0.11 eV too low on average. Works between other compounds, and the distance, are unchecked. About a fifth of the library was added after this comparison: most of its magnets, ordered alloys and semimetals, every crystal of over 24 atoms, and those with Pr, Nd or a noble gas.", "properties": {"work of separation": {"bar": "missed, with an error in a change of 1.18 J/m², against a bar of 0.45 and 1.44 for predicting no change", "least_change_taken_as_resolved": "1.45 J/m²"}, "contact potential": {"bar": "missed, with an error in a change of 0.41 eV, against a bar of 0.30 and 0.82 for predicting no change", "least_change_taken_as_resolved": "0.45 eV"}}}, "warnings": ["Nothing tests how far the two crystals would react in time, or whether this interface could be grown. Other faces, endings or oxygen contents can give very different values."], "caution": "Some of these results are doubtful; see the notes after them.", "substrate": {"formula": "Ru", "space_group": "P6_3/mmc", "lattice_lengths_A": [2.699, 2.699, 4.267], "face": "(10-10)", "cells_in_the_ending": 1, "outer_planes_before_relaxing": "Ru, Ru at 0.8 Å, Ru at 2.3 Å", "bare_work_function_eV": 4.88}, "film": {"formula": "NbAs2", "space_group": "C2/m", "lattice_lengths_A": [9.362, 3.405, 7.82], "face": "(20-1)", "cells_in_the_ending": 1, "outer_planes_before_relaxing": "As₂, Nb at 0.8 Å, Nb at 1.9 Å, As₂ at 2.6 Å", "on_the_relaxed_bare_face": "each element's outermost atom lies at a depth of 0.0 Å for As and 0.8 Å for Nb", "note": "The lattice lengths are the unstrained crystal's, and the bare levels the strained film's.", "bare_work_function_eV": 5.14}, "fit": "2 cells of NbAs₂(20-1) on 4 of Ru(10-10), with [112] along [2-42-3], in 46.1 Å² and 76 atoms; the film is strained by +1.3% and −2.6% in the plane and +0.7% along its normal", "values": {"work_of_separation_J_per_m2": 3.91, "shortest_distance_across_A": 2.37, "contact_potential_eV": 0.26}, "standard_errors": {}, "definitions": {"work_of_separation_J_per_m2": "The energy to part the interface into two relaxed slabs, with the film still strained.", "shortest_distance_across_A": "The shortest distance between an atom of the substrate and one of the film.", "contact_potential_eV": "The film's work function less the substrate's, on the bare faces that join."}, "search": ["the learned potential PET-MAD, with D3's dispersion, relaxed 32 placings, and has a work of separation of 4.06 J/m² for this one", "Ru ends, before relaxing and in one cell of its face, in Ru, Ru at 0.8 Å, Ru at 2.3 Å", "NbAs₂ ends, before relaxing and in one cell of its face, in As₂, Nb at 0.8 Å, Nb at 1.9 Å, As₂ at 2.6 Å"], "other_endings": [], "bonding": "shortest distance across 2.37 Å (As–Ru, the film's atom first); contacts within 1.17 times their covalent radii and 0.7 Å of both atoms' shortest: As–Ru 26.0 per nm² at 2.37–2.96 Å, Nb–Ru 10.9 per nm² at 2.95–3.44 Å", "structure": {"cell_A": [[5.398, 4.267, 0.0], [-5.398, 4.267, 0.0], [0.0, 0.0, 38.4]], "symbols": "Ru Ru Ru Ru Ru Ru Ru Ru Ru Ru Ru Ru Ru Ru Ru Ru Ru Ru Ru Ru Ru Ru Ru Ru Ru Ru Ru Ru Ru Ru Ru Ru Ru Ru Ru Ru Ru Ru Ru Ru As As Nb Nb As As As As Nb Nb As As As As Nb Nb As As As As Nb Nb As As As As Nb Nb As As As As Nb Nb As As", "substrate_atoms": 40, "positions_from_the_learned_potential_A": [[0.0, 7.46, 7.4], [-1.35, 5.33, 8.07], [-1.35, 7.47, 9.59], [-2.7, 5.33, 10.36], [-0.0, 7.47, 11.94], [-1.35, 5.33, 12.7], [4.04, 3.2, 14.28], [-2.69, 5.33, 15.03], [-0.02, 7.48, 16.56], [-1.34, 5.33, 17.38], [2.7, 3.2, 7.4], [-4.05, 5.33, 8.07], [1.35, 3.2, 9.59], [-0.0, 1.06, 10.36], [2.7, 3.2, 11.94], [1.35, 1.07, 12.71], [1.35, 3.2, 14.3], [0.01, 1.06, 15.03], [2.68, 3.19, 16.59], [-3.99, 5.29, 17.35], [-2.7, 3.2, 7.4], [1.35, 5.33, 8.07], [1.35, 7.47, 9.59], [-0.0, 5.33, 10.36], [-2.7, 3.2, 11.94], [1.35, 5.33, 12.71], [-4.05, 3.2, 14.27], [-0.01, 5.34, 15.03], [-2.67, 3.19, 16.53], [1.31, 5.4, 17.3], [0.0, 3.2, 7.4], [4.05, 5.33, 8.07], [-1.35, 3.2, 9.59], [2.7, 5.33, 10.36], [-0.0, 3.2, 11.94], [4.05, 5.33, 12.71], [-1.33, 3.2, 14.28], [2.7, 5.33, 15.03], [0.02, 3.21, 16.59], [-1.34, 1.06, 17.31], [2.57, 4.82, 31.0], [-0.52, 3.52, 30.86], [-3.03, 3.12, 30.23], [0.67, 5.15, 29.1], [-1.85, 4.7, 28.51], [3.22, 5.66, 28.3], [0.81, 5.37, 26.4], [-2.25, 4.16, 26.18], [3.33, 5.84, 25.58], [-1.04, 5.76, 24.45], [-0.86, 3.17, 23.85], [1.48, 6.24, 23.64], [-0.9, 5.96, 21.72], [-1.26, 2.66, 21.54], [1.63, 6.45, 20.91], [-0.08, 4.29, 19.77], [-2.66, 3.76, 18.93], [2.53, 4.55, 19.13], [-0.13, 6.95, 31.0], [-3.22, 5.66, 30.86], [-0.33, 0.98, 30.23], [3.37, 3.02, 29.1], [0.85, 2.57, 28.51], [0.52, 7.79, 28.3], [3.51, 3.24, 26.4], [0.45, 2.03, 26.18], [0.63, 7.98, 25.58], [1.66, 3.63, 24.45], [-3.56, 5.31, 23.85], [4.19, 4.11, 23.66], [1.8, 3.85, 21.74], [-3.93, 4.77, 21.53], [4.35, 4.32, 20.97], [-2.74, 6.33, 19.79], [0.05, 1.77, 19.21], [-0.2, 6.9, 18.97]], "relaxed_positions_A": [[0.0, 7.46, 7.4], [-1.35, 5.33, 8.07], [-1.35, 7.47, 9.59], [-2.7, 5.33, 10.36], [-0.0, 7.47, 11.94], [-1.35, 5.33, 12.71], [4.03, 3.21, 14.29], [-2.69, 5.34, 15.04], [-0.01, 7.48, 16.57], [-1.34, 5.34, 17.38], [2.7, 3.2, 7.4], [-4.05, 5.33, 8.07], [1.35, 3.2, 9.59], [-0.0, 1.06, 10.36], [2.7, 3.2, 11.94], [1.35, 1.07, 12.71], [1.34, 3.2, 14.3], [0.01, 1.05, 15.04], [2.7, 3.19, 16.59], [-3.99, 5.31, 17.34], [-2.7, 3.2, 7.4], [1.35, 5.33, 8.07], [1.35, 7.47, 9.59], [-0.0, 5.33, 10.36], [-2.7, 3.2, 11.94], [1.35, 5.33, 12.71], [-4.05, 3.2, 14.28], [-0.02, 5.33, 15.04], [-2.66, 3.19, 16.56], [1.31, 5.38, 17.3], [0.0, 3.2, 7.4], [4.05, 5.33, 8.07], [-1.35, 3.2, 9.59], [2.7, 5.33, 10.36], [-0.0, 3.2, 11.94], [4.05, 5.33, 12.71], [-1.33, 3.19, 14.28], [2.7, 5.34, 15.04], [0.01, 3.2, 16.58], [-1.34, 1.05, 17.33], [2.56, 4.81, 31.06], [-0.53, 3.52, 30.92], [-3.04, 3.11, 30.29], [0.66, 5.15, 29.16], [-1.86, 4.7, 28.57], [3.21, 5.65, 28.36], [0.8, 5.37, 26.46], [-2.25, 4.16, 26.25], [3.32, 5.84, 25.64], [-1.05, 5.76, 24.51], [-0.87, 3.17, 23.91], [1.48, 6.24, 23.7], [-0.9, 5.98, 21.78], [-1.27, 2.65, 21.58], [1.64, 6.44, 20.96], [-0.07, 4.3, 19.85], [-2.63, 3.8, 18.97], [2.52, 4.56, 19.16], [-0.14, 6.95, 31.06], [-3.23, 5.65, 30.92], [-0.34, 0.98, 30.29], [3.36, 3.01, 29.16], [0.84, 2.56, 28.57], [0.51, 7.79, 28.36], [3.5, 3.23, 26.46], [0.44, 2.03, 26.25], [0.62, 7.97, 25.64], [1.65, 3.63, 24.51], [-3.56, 5.3, 23.91], [4.18, 4.11, 23.71], [1.8, 3.83, 21.81], [-3.95, 4.76, 21.58], [4.34, 4.33, 21.0], [-2.79, 6.33, 19.84], [0.04, 1.82, 19.2], [-0.18, 6.91, 19.0]], "largest_force_eV_per_A": 0.04}, "notes_on_the_results": {"warnings": ["NbAs₂ has few states at its Fermi level, which its faces, strain or doping can therefore move, and it's calculated without spin–orbit coupling."]}, "run_times": ["structure search with the learned potential PET-MAD and D3 (76 atoms): 95 s on 16 vCPUs (Intel Xeon).", "r²SCAN+rVV10 relaxation of a slab in our DFT code, 3 runs (36 to 76 atoms): 43 to 241 s each on 16 vCPUs (AMD EPYC, Intel Xeon).", "r²SCAN+rVV10 single point of a slab in our DFT code (76 atoms): 186 s on 60 vCPUs (AMD EPYC).", "r²SCAN+rVV10 single point of a slab in our DFT code, 2 runs (36 to 40 atoms): 167 to 380 s each on 16 vCPUs (AMD EPYC, Intel Xeon)."]}